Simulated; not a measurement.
{"formula": "NbVCu2Si4", "space_group": "P4mm", "property": "plasma frequency and Fermi velocity", "method": {"name": "r²SCAN", "program": "The DFT code and BoltzTraP2 26.3.1", "known_error": "In our tests on 28 metals, its plasma frequencies missed the measured ones by 13% in the median and were mostly too high, most of all in the magnets Fe and FeSn, at 1.7 and 2.6 times the measured."}, "notes": ["BoltzTraP2 interpolated the bands from 3200 irreducible k-points. The sums over the Fermi surface are at 300 K, without spin–orbit coupling. The plasma frequency is Drude's, unscreened. All electrons are taken to have one mean free path λ, which isn't calculated. Correlations that make electrons heavier are left out."], "structure": {"cell": {"a": 3.526, "c": 8.526}, "sites": [["Nb", "1a", 0, 0, 0], ["V", "1b", 0.5, 0.5, 0.4483], ["Cu", "2c", 0.5, 0, 0.7126], ["Si", "1a", 0, 0, 0.5232], ["Si", "1b", 0.5, 0.5, 0.9028], ["Si", "2c", 0.5, 0, 0.2328]], "relaxed_in": "r²SCAN", "starting_structure": "a calculated one from the Open Quantum Materials Database"}, "values": {"plasma_frequency_eV": 1.79, "rms_fermi_velocity_1e5_m_per_s": 3.1, "resistivity_times_mean_free_path_1e-16_ohm_m2": 56.3, "lowest_plasma_frequency_eV": 1.69, "highest_plasma_frequency_eV": 1.98, "resistivity_times_mean_free_path_along_best_axis_1e-16_ohm_m2": 49.2, "resistivity_times_mean_free_path_along_worst_axis_1e-16_ohm_m2": 60.7}, "ground_state": {"method": "r²SCAN", "program": "dft", "energy_above_hull_meV_per_atom": 22, "magnetic_order": "none"}, "notes_on_the_results": {"notes": ["The plasma frequency is 1.69 eV in the ab plane and 1.98 along c, with a root mean square of 1.79. On their own k-mesh, these sums have 0.17 states per eV and atom at the Fermi level.", "The resistivity times λ is 60.7 × 10⁻¹⁶ Ω m² in the ab plane and 49.2 along c, with a harmonic mean of 56.3."]}, "run_times": {"this_property": ["r²SCAN single point with band energies, 2 runs (8 atoms, 384 k-points): 17 s (bands at 84 k-points) and 22 s (bands at 192 k-points) on 4 vCPUs (AMD EPYC).", "r²SCAN single point with band energies, 8 runs (8 atoms, 384 k-points): from 10 s (bands at 320 k-points) to 28 s (bands at 1,600 k-points) on 16 vCPUs (AMD EPYC), summing to 2.1 min.", "BoltzTraP2, band interpolation and Boltzmann transport, 4 runs (8 atoms, 4 bands): from 3 s (84 irreducible k-points) to 14 s (1,176 irreducible k-points) on 4 vCPUs (AMD EPYC), summing to 26 s.", "BoltzTraP2, band interpolation and Boltzmann transport (8 atoms, 4 bands, 3,200 irreducible k-points): 48 s on 32 vCPUs (AMD EPYC).", "Together these used 64 vCPU-minutes."]}}